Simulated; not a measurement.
{"formula": "Ba2Ca", "space_group": "I4/mmm", "property": "magnetic moments under pressure", "method": {"name": "r²SCAN, from cells of slightly less and more volume with the shape and atoms relaxed, at 0 K", "program": "dft", "known_error": "In our tests of r²SCAN on three strongly magnetic metals, the net moment's fall with pressure was within 12% of the measured one in two of them, but three times too small in YFe₂, and in 29 crystals whose d ln m/d ln V was 1 or more, another meta-GGA found no magnetic order in half, and typically differed by a factor of two in the rest."}, "caution": "Some of these results are doubtful; see the notes after them.", "values": {"log_moment_slope_with_log_volume": 0.05, "hydrostatic_bulk_modulus_GPa": 10.1}, "structure": {"cell": {"a": 4.836, "c": 15.149}, "sites": [["Ba", "4e", 0, 0, 0.3442], ["Ca", "2a", 0, 0, 0]], "relaxed_in": "r²SCAN", "starting_structure": "a calculated one from the Alexandria database"}, "ground_state": {"method": "r²SCAN", "program": "dft", "energy_above_hull_meV_per_atom": 14, "magnetic_order": "ferromagnetic"}, "notes_on_the_results": {"notes": ["With 2% less and more volume (steps of 0.02 in ln V), and the shape and atoms relaxed, in the same magnetic order, the pressure changes by +0.21 and −0.20 GPa, which is a bulk modulus of 10.1 GPa. Each 1% of volume changes a by 0.29% and c by 0.43%.", "The integral of the spin density's size, which is 0.50 μB per atom, changes by −0.15% when squeezed and by +0.06% when stretched, so d ln m/d ln V is 0.05. The net moment changes by +0.009 and −0.010 μB per formula unit.", "Its elastic constants didn't settle whether the structure is mechanically stable, and these results are for it with its symmetry kept.", "The remaining notes are on the crystal's structure and ground state.", "DFT often gives a metal weak moments that the real one lacks, so this one's may not be real."]}, "run_times": {"this_property": ["r²SCAN relaxation in a fixed cell, 5 runs (3 atoms, 1,200 k-points, spin-polarised): from 14 s (1 step) to 25 s (3 steps) on 16 vCPUs (AMD EPYC), summing to 1.7 min."]}}